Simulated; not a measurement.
{"formula": "KBaAsS4", "space_group": "P2_1/m", "property": "spin–orbit splittings at the band edges", "method": {"name": "r²SCAN with spin–orbit coupling", "program": "dft", "known_error": "In our tests on 11 semiconductors with no atom heavier than tellurium, r²SCAN's split-off energies were typically 5% under the measured ones (in Carrier and Wei, arXiv:cond-mat/0403409), while its gaps are usually too narrow, and its spin splittings have had only one test against measurement (Sakano et al., arXiv:1205.3005)."}, "notes": ["The bands, and so the gap, were made self-consistent with spin–orbit coupling, with no atom moved.", "The crystal has an inversion, which with time reversal keeps every level twofold, so no band's spins are split.", "Coordinates of k are in the reciprocal axes of the conventional cell.", "The remaining notes are on the crystal's structure and ground state.", "The gap in r²SCAN+rVV10 is typically 20 to 30% too narrow, by our tests."], "structure": {"cell": {"a": 6.766, "b": 6.785, "c": 8.99, "beta": 107.4}, "sites": [["K", "2e", 0.2074, 0.25, 0.4271], ["Ba", "2e", 0.2797, 0.25, 0.9596], ["As", "2e", 0.6914, 0.25, 0.7823], ["S", "2e", 0.8409, 0.25, 0.0361], ["S", "2e", 0.9094, 0.25, 0.6506], ["S", "4f", 0.5084, 0.0048, 0.2682]], "relaxed_in": "r²SCAN+rVV10", "starting_structure": "a calculated one from the Alexandria database"}, "values": {"r²SCAN_gap_without_the_coupling_eV": 2.17, "r²SCAN_gap_with_the_coupling_eV": 2.17, "valence_top_at": "zone-boundary point k = (0.5, 0, 0)", "conduction_bottom_at": "zone-boundary point k = (0.5, 0, 0)", "valence_spin_splitting_meV": 0, "valence_spin_splitting_coefficient_α_eV_Å": 0, "conduction_spin_splitting_meV": 0, "conduction_spin_splitting_coefficient_α_eV_Å": 0}, "ground_state": {"method": "r²SCAN+rVV10", "program": "dft", "energy_above_hull_meV_per_atom": 0, "magnetic_order": "none"}, "notes_on_the_results": {"notes": ["Without the coupling, neither edge is a threefold level that lies clear of the other bands, so no split-off energy is given."]}, "run_times": {"this_property": ["r²SCAN single point, 2 runs (14 atoms): 14 s (24 k-points) and 24 s (96 k-points) on 4 vCPUs (Intel Xeon).", "r²SCAN single point with band energies (14 atoms, 24 k-points, bands at 85 k-points): 21 s on 16 vCPUs (Intel Xeon).", "r²SCAN single point with band energies (14 atoms, 24 k-points, bands at 23 k-points): 22 s on 4 vCPUs (Intel Xeon).", "r²SCAN+SOC single point with band energies (14 atoms, 24 k-points, with a search for the band edges over many further k-points): 21 s on 16 vCPUs (Intel Xeon).", "Together these used 15 vCPU-minutes."]}}